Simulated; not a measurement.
{"formula": "C10H15ClN4OSZn", "space_group": "P-1", "property": "refractive index and optical absorption", "method": {"name": "r²SCAN+rVV10 by independent particles, moved to HSE06's gap, without excitons, local fields, phonons or spin–orbit coupling", "program": "dft", "known_error": "In our tests on three crystals of molecules or rare-gas atoms the refractive index was 6 to 9% too high, partly because their relaxed cells are denser than the measured ones."}, "notes": ["Local fields, which are strong in a molecule or a molecular ion, would lower the index most along its bonds, and can halve the birefringence, though they hardly changed a carbonate's.", "The onsets rest on HSE06's gap, which is too narrow in such crystals, and leave out excitons, which lower a real edge and so take back much of that error, or reverse it. In our two tests, that gap lay 0.3 and 0.4 eV above the measured edge of absorption.", "Coordinates of k are in the reciprocal axes of the conventional cell.", "The remaining notes are on the crystal's structure and ground state.", "In a crystal of molecules, the gap in r²SCAN+rVV10 was typically 35 to 45% narrower than by G₀W₀ in our tests."], "values": {"refractive_index_at_long_wavelengths": 1.89, "electronic_permittivity": 3.63, "refractive_index_at_589_nm": 2.03, "refractive_index_at_589_nm_by_polarisation": {"at 26° from a": 1.62, "at 28° from c": 1.93, "at 41° from b": 2.54}, "birefringence_at_long_wavelengths": 0.604, "birefringence_at_589_nm": 0.914, "abbe_number": 4.7, "onset_of_direct_absorption_at_1_per_μm_eV": 2.8, "onset_above_band_gap_eV": 0.07, "onset_of_direct_absorption_at_10_per_μm_eV": 2.81, "direct_absorption_at_589_nm_per_μm": 0, "efficiency_of_an_ideal_solar_cell_0.5_μm_thick_by_direct_absorption_percent": 6.8}, "structure": {"cell": {"a": 7.306, "b": 9.525, "c": 9.582, "alpha": 103.35, "beta": 95.37, "gamma": 98.12}, "sites": [["Zn", "2i", 0.2351, 0.391, 0.1701], ["C", "2i", 0.0967, 0.8265, 0.3618], ["C", "2i", 0.1141, 0.6794, 0.3368], ["C", "2i", 0.1239, 0.8979, 0.2522], ["C", "2i", 0.1671, 0.8199, 0.1216], ["C", "2i", 0.1867, 0.6738, 0.1061], ["C", "2i", 0.235, 0.5865, 0.974], ["C", "2i", 0.3189, 0.2309, 0.8677], ["C", "2i", 0.3651, 0.1801, 0.6122], ["C", "2i", 0.3764, 0.9888, 0.7488], ["C", "2i", 0.4082, 0.6008, 0.6338], ["O", "2i", 0.4879, 0.4814, 0.2907], ["N", "2i", 0.1606, 0.6057, 0.2134], ["N", "2i", 0.2585, 0.4544, 0.9731], ["N", "2i", 0.3032, 0.3677, 0.8552], ["N", "2i", 0.3503, 0.1372, 0.7477], ["H", "2i", 0.0593, 0.8806, 0.465], ["H", "2i", 0.0896, 0.6187, 0.418], ["H", "2i", 0.1095, 1.0122, 0.2666], ["H", "2i", 0.186, 0.8711, 0.0328], ["H", "2i", 0.2476, 0.6325, 0.8809], ["H", "2i", 0.2434, 0.9196, 0.749], ["H", "2i", 0.2739, 0.2584, 0.5998], ["H", "2i", 0.2833, 0.5299, 0.5698], ["H", "2i", 0.3232, 0.0827, 0.5233], ["H", "2i", 0.3679, 0.6932, 0.7084], ["H", "2i", 0.4709, 0.988, 0.8435], ["H", "2i", 0.4263, 0.459, 0.7592], ["H", "2i", 0.4364, 0.9438, 0.6517], ["H", "2i", 0.5084, 0.2286, 0.6073], ["H", "2i", 0.4969, 0.6412, 0.5616], ["S", "2i", 0.2987, 0.1704, 0.0224], ["Cl", "2i", 0.0639, 0.3013, 0.3271]], "relaxed_in": "r²SCAN+rVV10", "starting_structure": "a measured one from the Crystallography Open Database"}, "ground_state": {"method": "r²SCAN+rVV10", "program": "dft", "energy_above_hull_meV_per_atom": 229, "magnetic_order": "none"}, "notes_on_the_results": {"notes": ["Every transition is moved up by 0.68 eV, which makes the least direct gap 2.80 eV, as in HSE06. The band gap in HSE06 is 2.73 eV, and without phonons nothing is absorbed between the two.", "The transition across r²SCAN+rVV10's least direct gap, at a point near k = (0.15, 0.16, 0.27), is weak: its Kane energy 2|p|²/m is 0.89 eV, as a mean over polarisations. The first transition at that point whose mean Kane energy is 1 eV or more lies 0.68 eV higher. But absorption is strong just above that gap, so the transition across the least direct gap doesn't describe the edge.", "Some polarisation reaches 1 per μm at 2.80 eV, and at 3.34 eV all of them do, a spread of 0.54 eV. The first polarisation lies at 41° from b and the last at 29° from c, 84° apart.", "Up to 10 eV, the mean ε₂, smoothed by 0.1 eV, has 7 peaks, of which the lowest in energy and the most prominent are 3.8 at 2.9 eV, 4.4 at 3.4 eV, 2.2 at 5.8 eV and 2.7 at 6.5 eV.", "The mean indices, the absorption, its onsets and the efficiency are from n and k averaged over the three principal polarisations, whose permittivities are the eigenvalues of the complex tensor. The electronic permittivity is the mean of those eigenvalues in the static limit, and so needn't be the mean index squared.", "Sunlight (AM1.5G) offers 3.7 mA/cm² above the band gap of 2.73 eV, of which a film 500 nm thick on a mirror, with no reflection at its front, absorbs 3.1 by direct transitions. With only the radiative loss of a perfect absorber with that gap, a film's efficiency would be 6.8%.", "The remaining notes are on the crystal's structure and ground state.", "Its volume ends 6% smaller than in the measured structure from which it began. The calculation leaves out thermal and zero-point expansion."]}, "run_times": {"this_property": ["HSE06 single point with band energies (66 atoms, 18 k-points, bands at 7 k-points): 66 s on 32 vCPUs (Intel Xeon).", "r²SCAN+rVV10 single point with independent-particle optics (66 atoms, 36 k-points, 262 bands, k·p interpolation between the k-points): 83 s on 16 vCPUs (Intel Xeon).", "r²SCAN+rVV10 single point with independent-particle optics (66 atoms, 36 k-points, 1 k-point for the optics, 85 empty bands): 29 s on 16 vCPUs (AMD EPYC).", "Together these used 65 vCPU-minutes."]}}